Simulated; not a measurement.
{"formula": "SiPN3", "space_group": "P2_1", "property": "effective masses", "method": {"name": "r²SCAN without spin–orbit coupling or phonons, as the bare bands' conductivity masses, averaged over each edge's carriers at 300 K", "program": "The DFT code and BoltzTraP2 26.3.1", "known_error": "In our tests against HSE06 with spin–orbit coupling, r²SCAN's mean masses were 8% off for the electrons of 12 semiconductors and 13% off for the holes of nine, which were mostly too light."}, "notes": ["A carrier's mass is the harmonic mean over directions.", "The distance to the next band is the least at one k-point, among the states within 0.1 eV of the edge.", "Coordinates of k are in the reciprocal axes of the conventional cell.", "The remaining notes are on the crystal's structure and ground state.", "The gap in r²SCAN is typically 20 to 30% too narrow, by our tests."], "values": {"electron_mass_mₑ": 0.66, "electron_masses_by_direction_mₑ": {"along b": 0.31, "at 11° from a": 1.1, "at 11° from the normal to the ab plane": 2.5}, "electron_density_of_states_mass_mₑ": 2.4, "effective_density_of_conduction_states_at_300_K_per_cm3": 9.4e+19, "conduction_bottom_at": "zone-boundary point k = (0, 0.5, 0)", "distance_to_the_next_conduction_band_eV": 0.0, "hole_mass_mₑ": 1.9, "hole_masses_by_direction_mₑ": {"normal to the ab plane": 1.0, "along b": 2.4, "along a": 5.1}, "hole_density_of_states_mass_mₑ": 3.5, "effective_density_of_valence_states_at_300_K_per_cm3": 1.6e+20, "valence_top_at": "near k = (0, 0.31, 0)", "distance_to_the_next_valence_band_eV": 0.11}, "structure": {"cell": {"a": 5.252, "b": 4.674, "c": 5.253, "beta": 119.66}, "sites": [["Si", "2a", 0.1746, 0, 0.1754], ["P", "2a", 0.4921, 0.4924, 0.1643], ["N", "2a", 0.1667, 0.3537, 0.0698], ["N", "2a", 0.273, 0.9318, 0.5176], ["N", "2a", 0.4145, 0.8385, 0.0685]], "relaxed_in": "r²SCAN", "starting_structure": "a calculated one from the Materials Project"}, "ground_state": {"method": "r²SCAN", "program": "dft", "energy_above_hull_meV_per_atom": 10, "magnetic_order": "none"}, "notes_on_the_results": {"notes": ["Two bands meet at the conduction bottom."]}, "run_times": {"this_property": ["r²SCAN single point with band energies, 2 runs (10 atoms, 96 k-points): 9 s (bands at 2 k-points) and 17 s (bands at 147 k-points) on 4 vCPUs (AMD EPYC).", "r²SCAN single point with band energies, 4 runs (10 atoms, 96 k-points): from 8 s (bands at 254 k-points) to 11 s (bands at 320 k-points) on 16 vCPUs (AMD EPYC), summing to 38 s.", "BoltzTraP2, band interpolation and Boltzmann transport (10 atoms, 4 bands, 658 irreducible k-points): 13 s on 4 vCPUs (AMD EPYC).", "Together these used 13 vCPU-minutes."]}}